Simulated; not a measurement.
{"formula": "CaCr(PO4)2", "space_group": "C2/m", "property": "surface energy and band edges", "of": {"face": "(1 0 0)", "termination": "O, with O at 0.45 Å beneath it as cut"}, "method": {"name": "r²SCAN on a slab, with HSE06 for the band edges that are marked so", "program": "dft", "known_error": "Magnets with a gap are untested, and on ten faces of other crystals ionisation energies were on average 0.8 eV too low in r²SCAN and 0.4 eV off in HSE06, and up to 1.7 and 1.1 too low."}, "notes": ["The slab was started in the crystal's magnetic order, and no other was tried at the face.", "The band edges are the crystal's own, and leave out the face's states in the gap.", "The moments are sizes, for each element's outermost atoms, however deep those lie. Each is within a sphere whose radius is about 0.4 of its atom's shortest bond, so a change in that bond at the face changes the value by that alone.", "The cut isn't flat, but goes round some atoms.", "The cut breaks 5.5 Ca–O (2.37 Å) and 5.5 Cr–O (1.83 Å) bonds per nm², for the two new faces together.", "The slab's atoms weren't shaken in DFT, so any distortion that orders the orbitals at the face may have been missed. In our tests with a U on six faces whose ions have a choice of orbitals, shaking lowered two surface energies, by 12 and 23%.", "The slab is bare and stoichiometric. A learned potential (PET-OMat) chose its cut and starting positions, from which r²SCAN relaxed it, with its middle held. A reconstruction may have been missed.", "The remaining notes are on the crystal's structure and ground state.", "r²SCAN can choose the wrong magnetic order, or give one to a crystal that really has none."], "caution": "Some of these results are doubtful; see the notes after them.", "structure": {"cell": {"a": 7.752, "b": 5.182, "c": 6.984, "beta": 93.04}, "sites": [["Ca", "2a", 0, 0, 0], ["Cr", "2c", 0, 0, 0.5], ["P", "4i", 0.3663, 0, 0.7224], ["O", "4i", 0.2339, 0, 0.5476], ["O", "4i", 0.2921, 0, 0.9164], ["O", "8j", 0.0221, 0.2538, 0.2977]], "relaxed_in": "r²SCAN", "starting_structure": "a calculated one from the Alexandria database", "slab": {"atoms": 120, "thickness_A": 19.4, "surface_cell": {"a": 8.69, "b": 8.71, "gamma": 106.8}}}, "values": {"surface_energy_J_per_m2": 1.14, "ionisation_energy_eV": 7.83, "electron_affinity_eV": 7.37, "ionisation_energy_hse06_eV": 8.91, "electron_affinity_hse06_eV": 6.96, "gap_at_face_eV": 0.26, "filled_surface_states_above_valence_top_eV": 0.21, "tensile_surface_stress_averaged_over_directions_N_per_m": 0.6, "outer_atoms_move_out_from_slab_middle_A": {"O": 0.33}, "moment_within_spheres_of_topmost_atoms_μB": {"Cr": 2.23}, "their_moment_within_spheres_in_the_crystal_μB": {"Cr": 1.71}}, "ground_state": {"method": "r²SCAN", "program": "dft", "energy_above_hull_meV_per_atom": 6, "magnetic_order": "antiferromagnetic"}, "notes_on_the_results": {"notes": ["In r²SCAN+U (U = 1 eV on Cr) the crystal has a gap of 0.27 eV. Here it's relaxed and cut without the U, which our slabs keep only for closed shells, or for magnets with a clear gap. The slab's d or f electrons may still have settled in other orbitals than the crystal's, which isn't checked directly.", "The remaining notes are on the crystal's structure and ground state.", "Without a U, the gap in r²SCAN of a compound with moments on an open d shell can be several times too narrow."]}, "run_times": {"this_property": ["The learned potential PET-OMat, first guess at the structure, which DFT may not use (24 atoms): 13 s on 4 vCPUs (AMD EPYC).", "The learned potential PET-OMat, screening and relaxations of candidate slabs, 4 runs: from 2.5 min (at most 96 atoms, 1 face) to 13 min (at most 96 atoms, 10 faces) on 16 vCPUs (AMD EPYC), summing to 25 min.", "r²SCAN relaxation in a fixed cell, 6 runs (spin-polarised, cell with vacuum): from 3.4 min (96 atoms, 9 k-points, 8 steps) to 6.9 min (144 atoms, 9 k-points, 7 steps) on 16 vCPUs (Intel Xeon), summing to 28 min.", "r²SCAN single point, 12 runs (spin-polarised): from 23 s (24 atoms, 156 k-points) to 7.4 min (120 atoms, 16 k-points, cell with vacuum) on 16 vCPUs, summing to 34 min.", "r²SCAN single point with band energies, 5 runs (spin-polarised): from 9 s (24 atoms, 32 k-points, bands at 1 k-point) to 14 min (144 atoms, 12 k-points, bands at 14 k-points, cell with vacuum) on 16 vCPUs (Intel Xeon), summing to 34 min.", "HSE06 single point with band energies (24 atoms, 32 k-points, bands at 1 k-point, spin-polarised): 1.8 min on 16 vCPUs (Intel Xeon).", "HSE06 single point, 3 runs (4 k-points, spin-polarised, cell with vacuum): from 5.9 min (72 atoms) to 19 min (96 atoms) on 16 vCPUs (Intel Xeon), summing to 39 min.", "Together these used 43 vCPU-hours.", "These runs were for 3 cuts of its faces together."]}}